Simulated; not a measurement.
{"series": "CHCHCCCH* → CHCHC* + CHC*, on the clean faces of conductors", "what_changes": "the face", "about": "These values are gathered from the members' own records, and the series may have further members that aren't given here. A pair of members is compared in the methods that have both. The methods disagree on it if two put it in opposite orders, each by more than any stated margin, and it's otherwise too close to tell if one is within that margin. Signs are counted likewise. A percentage is null where the mean size is within the margin. Agreement between methods doesn't show that they're right.", "quantities": [{"quantity": "the reaction's energy, in eV", "methods_and_checks": ["Plane-wave PAW DFT. rev-vdW-DF2 made the structures and vibrations, from starts that learned potentials proposed, and r²SCAN+rVV10, optB88-vdW and RPBE are single points on those structures. optB88-vdW is close kin to rev-vdW-DF2, so their agreement shows little, and RPBE has no dispersion, so it binds large fragments too weakly. A star marks what is adsorbed. Each fragment is alone in its cell on a clean face, where a film that grows is crowded and rough. Energies are electronic, with no zero-point energy unless they say so. Against 9 binding energies of H, O and small molecules on Ru, Rh and Ir, derived from measurements, the mean absolute error was 0.33 eV (29% of the mean size) in rev-vdW-DF2, 0.49 (43%) in r²SCAN+rVV10, 0.33 (29%) in optB88-vdW and 0.29 (25%) in RPBE. In rev-vdW-DF2, all of them were too strong. RPBE's error is mostly that of NH₃ and two alkanes, which it binds too weakly or not at all. In rev-vdW-DF2, 7 differences between them of over 0.2 eV (0.61 on average) were 25% off, and 100% had the right sign. So rev-vdW-DF2 missed our pass mark (0.2 eV and 25%, with differences under 50% off and 85% right in sign). Trends between faces are barely tested. No measured case had a halogen, a precursor or a large ligand, or was on Mo or a compound."], "members": [{"member": "CoSi(100)", "rev-vdW-DF2": 0.75, "r²SCAN+rVV10": 0.73, "optB88-vdW": 0.63, "RPBE": 0.61}, {"member": "NiSi(111)", "rev-vdW-DF2": 0.48, "r²SCAN+rVV10": 0.39, "optB88-vdW": 0.47, "RPBE": 0.55}], "agreement": {"margin": 0.05, "all methods but RPBE": {"on_each_member's_sign": {"agree": 2, "disagree": 0}, "on_each_pair's_order": {"agree": 1, "disagree": 0}}, "all methods": {"on_each_member's_sign": {"agree": 2, "disagree": 0}, "on_each_pair's_order": {"agree": 1, "disagree": 0}}, "r²SCAN+rVV10 against rev-vdW-DF2": {"on_each_member's_sign": {"agree": 2, "disagree": 0}, "on_each_pair's_order": {"agree": 1, "disagree": 0}, "mean_difference": -0.055, "mean_absolute_difference_as_percent_of_the_mean_size": 8.9, "mean_absolute_difference_in_changes_between_members_as_percent_of_their_mean_size": 25.9}, "optB88-vdW against rev-vdW-DF2": {"on_each_member's_sign": {"agree": 2, "disagree": 0}, "on_each_pair's_order": {"agree": 1, "disagree": 0}, "mean_difference": -0.065, "mean_absolute_difference_as_percent_of_the_mean_size": 10.6, "mean_absolute_difference_in_changes_between_members_as_percent_of_their_mean_size": 40.7}, "RPBE against rev-vdW-DF2": {"on_each_member's_sign": {"agree": 2, "disagree": 0}, "on_each_pair's_order": {"agree": 1, "disagree": 0}, "mean_difference": -0.035, "mean_absolute_difference_as_percent_of_the_mean_size": 17.1, "mean_absolute_difference_in_changes_between_members_as_percent_of_their_mean_size": 77.8}}}, {"quantity": "the barrier, as the rise from the reactants to the highest of them, the top and the products, in eV", "methods_and_checks": ["Plane-wave PAW DFT. rev-vdW-DF2 made the structures and vibrations, from starts that learned potentials proposed, and r²SCAN+rVV10, optB88-vdW and RPBE are single points on those structures. optB88-vdW is close kin to rev-vdW-DF2, so their agreement shows little, and RPBE has no dispersion, so it binds large fragments too weakly. A star marks what is adsorbed. Each fragment is alone in its cell on a clean face, where a film that grows is crowded and rough. Energies are electronic, with no zero-point energy unless they say so. Against 15 barriers of small molecules on Ru, Rh, Ir and NiAl, derived from measurements (three are those of functionals that match molecular beams, one of them RPBE), the mean absolute error was 0.41 eV (46% of the mean size) in rev-vdW-DF2, 0.50 (55%) in r²SCAN+rVV10, 0.35 (39%) in optB88-vdW and 0.16 (18%) in RPBE. On average rev-vdW-DF2 put the 7 from the gas 0.56 eV (77%) too low, the 5 splittings on the surface 0.29 eV (31%) too low and the 3 recombinations 0.28 eV (22%) too high. In rev-vdW-DF2, 29 differences between them of over 0.2 eV (0.87 on average) were 58% off, and 86% had the right sign. So rev-vdW-DF2 missed our pass mark (0.2 eV and 25%, with differences under 50% off and 85% right in sign). RPBE met it. Trends between faces are barely tested. No measured case had a halogen, a precursor or a large ligand, or was on Mo or a silicide."], "members": [{"member": "CoSi(100)", "rev-vdW-DF2": 1.19, "r²SCAN+rVV10": 1.21, "optB88-vdW": 1.11, "RPBE": 1.19}, {"member": "NiSi(111)", "note": "In DFT a rough band between a minimum of the reactants and one of the products showed no saddle above both, so the top is the highest minimum on it.", "rev-vdW-DF2": 1.77, "r²SCAN+rVV10": 1.69, "optB88-vdW": 1.71, "RPBE": 1.82}], "agreement": {"margin": 0.05, "all methods but RPBE": {"on_each_member's_sign": {"agree": 2, "disagree": 0}, "on_each_pair's_order": {"agree": 1, "disagree": 0}}, "all methods": {"on_each_member's_sign": {"agree": 2, "disagree": 0}, "on_each_pair's_order": {"agree": 1, "disagree": 0}}, "r²SCAN+rVV10 against rev-vdW-DF2": {"on_each_member's_sign": {"agree": 2, "disagree": 0}, "on_each_pair's_order": {"agree": 1, "disagree": 0}, "mean_difference": -0.03, "mean_absolute_difference_as_percent_of_the_mean_size": 3.4, "mean_absolute_difference_in_changes_between_members_as_percent_of_their_mean_size": 17.2}, "optB88-vdW against rev-vdW-DF2": {"on_each_member's_sign": {"agree": 2, "disagree": 0}, "on_each_pair's_order": {"agree": 1, "disagree": 0}, "mean_difference": -0.07, "mean_absolute_difference_as_percent_of_the_mean_size": 4.7, "mean_absolute_difference_in_changes_between_members_as_percent_of_their_mean_size": 3.4}, "RPBE against rev-vdW-DF2": {"on_each_member's_sign": {"agree": 2, "disagree": 0}, "on_each_pair's_order": {"agree": 1, "disagree": 0}, "mean_difference": 0.025, "mean_absolute_difference_as_percent_of_the_mean_size": 1.7, "mean_absolute_difference_in_changes_between_members_as_percent_of_their_mean_size": 8.6}}}]}